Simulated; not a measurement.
{"formula": "Al2O3", "space_group": "Pbcn", "property": "doping limits", "method": {"name": "r²SCAN supercells of the charged native defects, at one k-point, corrected for their size, and set against HSE06's band edges", "program": "VASP 6.6.1, with our DFT code for the band edges and the permittivity, and pydefect 0.10.1 for the correction", "known_error": "Where two crystals' limits differed by 0.75 eV or more, the one with the lower value had reached the higher measured carrier density in 26 of 26 p-type pairs, mostly against three oxides, and 36 of 47 n-type ones, and in wide gaps the limits can be too hopeful by 0.7 eV or more."}, "notes": ["The limits are from vacancies of Al and O; interstitial Al and O; the antisites O on Al and Al on O. Net charges are in brackets, with any spin. With its electrons paired, each is taken at its usual charges, or, if it has none, at growing charges of both signs, up to one that is too great for it, and beyond 4 only as far as its ions' full charges lead. Unpaired electrons are tried where one of those states has a level for them. A listed state needn't be the defect's stable one anywhere in the gap, and at a high charge may include carriers that the host traps beside it. The supercell has 80 atoms, and its images lie 9.6 Å apart. There, at one mean-value k-point, away from Γ, VASP relaxed 56 defect structures with PBEsol, and then, with r²SCAN, each defect's best at each charge that it held. A relaxation stops, often at its first step in the second functional, once it is predicted to gain under 4 meV more in the first or 8 meV in the second, and that gain is counted. One that runs out of steps may have up to 50 meV left. The size correction (after Kumagai and Oba) uses a static permittivity of 9.9 to 13.8 by axis.", "A limit is the Fermi level at which the first of these native defects costs nothing, and says nothing of whether a dopant dissolves or is shallow.", "The remaining notes are on the crystal's structure and ground state.", "The gap in r²SCAN is typically 20 to 30% too narrow, by our tests."], "structure": {"cell": {"a": 7.018, "b": 4.798, "c": 4.939}, "sites": [["Al", "8d", 0.1093, 0.2479, 0.031], ["O", "4c", 0, 0.9501, 0.25], ["O", "8d", 0.1541, 0.393, 0.3981]], "relaxed_in": "r²SCAN", "starting_structure": "a calculated one from the Materials Project"}, "values": {"host_band_gap_eV": 7.49, "p_type_limit_above_valence_band_eV": 1.22, "n_type_limit_below_conduction_band_eV": null, "growth_for_these_limits": "the best for each doping"}, "ground_state": {"method": "r²SCAN", "program": "our DFT code", "energy_above_hull_meV_per_atom": 101, "magnetic_order": "none"}, "notes_on_the_results": {"notes": ["Aligned by the mean electrostatic potential, HSE06's valence-band top lies 0.89 eV below r²SCAN's, and its conduction-band bottom 0.02 eV above r²SCAN's, whose gap is 6.57 eV with the supercell's settings. The chemical potentials are bounded by the crystal's competing phases, calculated in our DFT code with r²SCAN at 0 K, and by O₂ at 1000 K and 1 bar, with free energies from CODATA and the NIST-JANAF tables. Any lower form of its own formula is ignored.", "p-type limit: 1.22 eV, counted from the valence-band top into the gap. With the Fermi level there, the O vacancy (2+) costs nothing. This is in the growth that favours p-type doping most, with chemical potentials, counted from the elements at 0 K, of −6.37 eV for Al and −1.10 eV for O, in equilibrium with O₂ gas at 1000 K and 1 bar.", "In that growth, with the Fermi level at the valence-band top, the formation energies, in the order in which the donors would pin it, are −2.44 eV for the O vacancy (2+), −0.95 eV for Al on O (5+), −0.61 eV for Al on O (6+, spin 1/2), −0.30 eV for interstitial Al (3+), 1.43 eV for Al on O (4+, spin 1/2), 4.41 eV for Al on O (3+), 1.69 eV for the O vacancy (+, spin 1/2), 4.44 eV for interstitial Al (2+, spin 1/2), 4.64 eV for O on Al (2+, spin 3/2), 9.08 eV for Al on O (2+, spin 1/2), 5.60 eV for O on Al (+, spin 1) and 14.82 eV for Al on O (+). Where a defect costs more at a greater charge, by these energies it never takes that charge with the Fermi level in the gap. Around the O vacancy (2+), its 4 nearest Al (at first 1.85 to 1.95 Å away) move about 0.2 Å outwards.", "n-type limit: not settled, since a calculation gave no energy for interstitial O (2−), which might pin first. The structures that did settle put it at 1.18 eV or more, counted from the conduction-band bottom into the gap. With the Fermi level at that value, the Al vacancy (3−) costs nothing. This is with chemical potentials, counted from the elements at 0 K, of 0.00 eV for Al and −5.35 eV for O, in equilibrium with elemental Al.", "In that growth, with the Fermi level at the conduction-band bottom, the formation energies, in the order in which the acceptors would pin it, are −3.55 eV for the Al vacancy (3−), −0.82 eV for O on Al (5−), 2.48 eV for O on Al (4−, spin 1/2), 1.32 eV for the Al vacancy (2−, spin 1/2), 5.15 eV for O on Al (3−), 9.16 eV for Al on O (3−), 8.70 eV for O on Al (2−, spin 1/2), 9.42 eV for Al on O (2−, spin 1/2), 9.61 eV for Al on O (−) and 12.59 eV for O on Al (−). Around the Al vacancy (3−), its 6 nearest O (at first 1.85 to 2.01 Å away) move about 0.15 Å outwards.", "HSE06 often falls short in a gap this wide. DD-RSH-CAM, a hybrid whose exact exchange follows the crystal's screening in r²SCAN, puts the band edges 9.3 eV apart, by our DFT code and without spin–orbit coupling. In oxides that is often 0.5 eV or more too wide. With its edges in place of HSE06's, the same defects would give a p-type limit of 2.58 eV. In our tests on four oxides and nitrides, published n-type limits lay within about 0.2 eV of DD-RSH-CAM's, and three p-type ones between the two hybrids'.", "O on Al (3+) is left out, since it doesn't hold that charge here, and takes electrons from the valence band or from distant atoms. Whether a defect holds a charge was tested only in PBEsol or r²SCAN, so a state that is left out might be held with the Fermi level between r²SCAN's band edge and HSE06's.", "The remaining notes are on the crystal's structure and ground state.", "The crystal lies 101 meV per atom above another structure of this formula, a measured one (COD 2300448) in space group R-3c."]}, "run_times": {"this_property": ["Our DFT code, r²SCAN single point (20 atoms, 72 k-points): 9 s on 4 vCPUs (Intel Xeon Platinum 8375C).", "Our DFT code, HSE06 single point (20 atoms, 32 k-points): 9 s on 16 vCPUs (AMD EPYC).", "Our DFT code, r²SCAN single point with band energies (20 atoms, 96 k-points, bands at 4 k-points): 6 s on 16 vCPUs (AMD EPYC).", "Our DFT code, r²SCAN DFPT Γ-point phonons, permittivity and Born charges with their ground state (20 atoms, 72 k-points, further k-points of its own for the field's response): 20 s on 16 vCPUs (AMD EPYC).", "pydefect, finite-size charge corrections, 79 runs: 2 to 3 s each on 4 vCPUs (AMD EPYC), summing to 3.5 min.", "Our DFT code, r²SCAN DFPT permittivity and Born charges with their ground state (20 atoms, 72 k-points, further k-points of its own for the field's response): 12 s on 4 vCPUs (AMD EPYC 9R45).", "Our DFT code, RPA@r²SCAN dielectric matrix at one q-point with its ground state (20 atoms, 4 k-points, 694 empty bands, 150 eV screening cutoff): 6 s on 16 vCPUs (AMD EPYC).", "Our DFT code, DD-RSH-CAM single point (20 atoms, 32 k-points): 11 s on 16 vCPUs (AMD EPYC).", "Its runs, timed or not, include those on the perfect crystal, and any on an element, but not those behind its hull of competing phases."]}}